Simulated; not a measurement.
{"formula": "RbBiS2", "space_group": "R-3m", "property": "Bader charges", "method": {"name": "r²SCAN+rVV10, with Bader's analysis of the density", "program": "our DFT code", "known_error": "In our tests on over 100 crystals, our DFT code's and VASP's mean charges of an element differed by 0.01 e in the median, and by about 0.3 e at most, in perchlorates, where our DFT code's match a calculation with all the electrons."}, "notes": ["A Bader charge is not an oxidation state: in a salt it's usually smaller, and in an alloy it also counts how the atoms share the space.", "Our own script averages the atoms' charges, and gives any maximum of the density on a bond between two like atoms of a non-metal or metalloid to those atoms.", "The values leave out spin–orbit coupling.", "The remaining notes are on the crystal's structure and ground state.", "Without spin–orbit coupling, the gap in r²SCAN+rVV10 of a compound of Pb, Bi or Po can be far wider than the real one, as it is in PbTe and Bi₂Te₃.", "With spin–orbit coupling a gap in r²SCAN+rVV10 is usually too narrow, so it needn't be nearer the real one than the gap without."], "caution": "The crystal's structure or ground state is in some doubt; see the notes after the results.", "structure": {"cell": {"a": 4.131, "c": 23.009}, "sites": [["Rb", "3a", 0, 0, 0], ["Bi", "3b", 0, 0, 0.5], ["S", "6c", 0, 0, 0.2345]], "relaxed_in": "r²SCAN+rVV10", "starting_structure": "a calculated one from the Materials Project"}, "values": {"mean_charges_e": {"Rb": 0.8, "Bi": 1.38, "S": -1.09}, "mean_basin_volumes_Å3": {"Rb": 27.5, "Bi": 22.3, "S": 31.8}}, "ground_state": {"method": "r²SCAN+rVV10", "program": "our DFT code", "energy_above_hull_meV_per_atom": 0, "magnetic_order": "none"}, "notes_on_the_results": {"notes": ["The remaining notes are on the crystal's structure and ground state.", "Learned potentials relaxed some other structures of this formula and put them higher, and DFT didn't calculate them, so one may still be lower."]}, "run_times": {"this_property": ["Our DFT code, r²SCAN+rVV10 single point with Bader charges (4 atoms, 392 k-points): 8 s on 4 vCPUs (AMD EPYC)."]}}